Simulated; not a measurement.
{"formula": "Zr4NbC5", "space_group": "I4/mmm", "property": "surface energy and work function", "of": {"face": "(1 0 1)", "termination": "half a plane of C, with Zr at 0.32 Å, C at 0.65 Å, Zr at 0.98 Å, C at 1.32 Å and Nb at 1.63 Å beneath it as cut"}, "method": {"name": "r²SCAN on a slab", "program": "dft", "known_error": "In our r²SCAN tests, work functions were 0.2 eV too low on average and up to 0.7 (37 faces of 16 crystals), and five elements' mean surface energies within 21% of measurement; compounds' are untested."}, "notes": ["The surface stress is rough: in our test on one face of a metal, it went from 0.8 to 1.9 N/m with the mesh and the thickness.", "The cut leaves half of one plane on each side, and a face that ends in a whole plane can have very different values.", "The cut breaks 25.8 Zr–Zr (3.30 to 3.31 Å), 23.2 Zr–C (2.29 to 2.33 Å), 10.3 Zr–Nb (3.27 Å), 5.2 Nb–C (2.33 Å) and 2.6 Nb–Nb (3.30 Å) bonds per nm², for the two new faces together.", "The slab is bare and stoichiometric. A learned potential (PET-OMat) chose its cut and starting positions, from which r²SCAN relaxed it. A reconstruction may have been missed, and no other thickness was tried."], "structure": {"cell": {"a": 3.3, "c": 23.276}, "sites": [["Zr", "4e", 0, 0, 0.1995], ["Zr", "4e", 0, 0, 0.4015], ["Nb", "2a", 0, 0, 0], ["C", "2b", 0, 0, 0.5], ["C", "4e", 0, 0, 0.0963], ["C", "4e", 0, 0, 0.3007]], "relaxed_in": "r²SCAN", "starting_structure": "a calculated one, made by putting other elements into a structure from the Materials Project or the Crystallography Open Database and relaxing it with the learned potential PET-OMat", "slab": {"atoms": 80, "thickness_A": 13.1, "surface_cell": {"a": 6.6, "b": 11.87, "gamma": 98.0}}}, "values": {"surface_energy_J_per_m2": 3.44, "work_function_eV": 3.26, "tensile_surface_stress_averaged_over_directions_N_per_m": 0.2, "outer_atoms_move_out_from_slab_middle_A": {"C": -0.36}}, "ground_state": {"method": "r²SCAN", "program": "dft", "energy_above_hull_meV_per_atom": 17, "magnetic_order": "none"}, "notes_on_the_results": {"notes": ["Another cut of this face gives 3.54 J/m², as the mean of its two sides.", "Another cut of this face gives 3.39 J/m², as the mean of its two sides.", "Another cut of this face gives 3.4 J/m², as the mean of its two sides."]}, "run_times": {"this_property": ["The learned potential PET-OMat, first guess at the structure, which DFT may not use (10 atoms): 13 s on 4 vCPUs (AMD EPYC).", "The learned potential PET-OMat, screening and relaxations of candidate slabs, 3 runs (at most 112 atoms): from 32 s (1 face) to 1.8 min (14 faces) on 16 vCPUs (AMD EPYC), summing to 3.3 min.", "r²SCAN relaxation in a fixed cell (50 atoms, 32 k-points, cell with vacuum, 5 steps): 36 s on 16 vCPUs (AMD EPYC).", "r²SCAN relaxation in a fixed cell (10 atoms, 121 k-points, cell with vacuum, 5 steps): 6 s on 4 vCPUs (AMD EPYC 9R45).", "r²SCAN single point, 2 runs: 30 s (10 atoms, 1,680 k-points) and 34 s (50 atoms, 60 k-points, cell with vacuum) on 16 vCPUs (AMD EPYC).", "r²SCAN single point, 2 runs (10 atoms): 16 s (289 k-points, cell with vacuum) and 60 s (1,734 k-points) on 4 vCPUs (Intel Xeon).", "r²SCAN relaxation in a fixed cell, 4 runs (cell with vacuum): from 2.5 min (40 atoms, 44 k-points, 5 steps) to 6.4 min (80 atoms, 24 k-points, 6 steps) on 16 vCPUs, summing to 15 min.", "r²SCAN single point, 6 runs: from 33 s (10 atoms, 1,700 k-points) to 8.5 min (80 atoms, 45 k-points, cell with vacuum) on 16 vCPUs, summing to 20 min.", "Together these used 11 vCPU-hours.", "These runs were for 6 cuts of its faces together."]}}